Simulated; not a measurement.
{"series": "ZrO2 with 2 X on cation sites and 1 anion vacancy, in a cell of 32 formula units, as a (001) film at +2% strain", "what_changes": "the element X", "about": "These values are gathered from the members' own records, and the series may have further members that aren't given here. A pair of members is compared in the methods that have both. The methods disagree on it if two put it in opposite orders, each by more than any stated margin, and it's otherwise too close to tell if one is within that margin. Signs are counted likewise. A percentage is null where the mean size is within the margin. Agreement between methods doesn't show that they're right.", "quantities": [{"quantity": "the monoclinic (P2₁/c) phase's energy over that of the polar phase in the film's named orientation, in meV per formula unit"}, {"quantity": "the tetragonal (P4₂/nmc) phase's energy over that of the polar phase in the film's named orientation, in meV per formula unit"}, {"quantity": "the best-oriented polar phase's energy over that of the polar phase in the film's named orientation, in meV per formula unit"}, {"quantity": "the polar phase's gap, in eV", "methods_and_checks": ["DFT, from structures that the learned potential PET-MAD proposed. Each semilocal functional has its own relaxations, and any other method is a single point on those of r²SCAN+rVV10. A film is a bulk cell, strained from its own composition's stress-free polar phase. The gap counts a defect's level. The nearest checks against measurements follow. The HSE06 gap, against a film of Hf0.5Zr0.5O2: 6% too high on 1 value (mark 10%). This met our marks."], "agreement": {"margin": 0.03, "all methods": {"on_each_pair's_order": {"agree": 31, "disagree": 0, "too_close_to_tell": 14}}, "PBEsol against r²SCAN+rVV10": {"on_each_pair's_order": {"agree": 32, "disagree": 0, "too_close_to_tell": 13}, "mean_difference": -0.405}, "LDA against r²SCAN+rVV10": {"on_each_pair's_order": {"agree": 32, "disagree": 0, "too_close_to_tell": 13}, "mean_difference": -0.437, "mean_absolute_difference_as_percent_of_the_mean_size": 11.5}, "r²SCAN against r²SCAN+rVV10": {"on_each_pair's_order": {"agree": 25, "disagree": 0, "too_close_to_tell": 11}, "mean_difference": 0.07, "mean_absolute_difference_as_percent_of_the_mean_size": 1.9}}}, {"quantity": "the barrier to uniform reversal by the tetragonal structure, in meV per formula unit"}, {"quantity": "the barrier to uniform reversal across the cation planes, in meV per formula unit"}, {"quantity": "the barrier on the lowest free path found, in meV per formula unit"}, {"quantity": "the polarisation that reverses by the tetragonal structure, in μC/cm²", "methods_and_checks": ["DFT, from structures that the learned potential PET-MAD proposed. Each semilocal functional has its own relaxations, and any other method is a single point on those of r²SCAN+rVV10. A film is a bulk cell, strained from its own composition's stress-free polar phase. The nearest checks against measurements follow, for r²SCAN+rVV10. The polarisation by the tetragonal route, against spontaneous ones inferred from Y-doped HfO2 films: 12% off on 3 values (mark 20%). This met our marks. That polarisation, against √3 times the remanent one of (111) HfO2 films with Ce, Y or Zr: 2.1 times as large on 5 values (mark 20%); the changes are 46% off; 2 of 2 go the right way. This missed our marks. A remanent value counts only the part of a film that is polar and switches."], "agreement": {"margin": 0.3, "all methods": {"on_each_pair's_order": {"agree": 23, "disagree": 0, "too_close_to_tell": 5}}, "PBEsol against r²SCAN+rVV10": {"on_each_pair's_order": {"agree": 23, "disagree": 0, "too_close_to_tell": 5}, "mean_difference": 1.3, "mean_absolute_difference_as_percent_of_the_mean_size": 3.2}, "LDA against r²SCAN+rVV10": {"on_each_pair's_order": {"agree": 23, "disagree": 0, "too_close_to_tell": 5}, "mean_difference": 4.81, "mean_absolute_difference_as_percent_of_the_mean_size": 11.9}, "r²SCAN against r²SCAN+rVV10": {"on_each_pair's_order": {"agree": 17, "disagree": 0, "too_close_to_tell": 4}, "mean_difference": -2.79, "mean_absolute_difference_as_percent_of_the_mean_size": 6.8}}}, {"quantity": "the polarisation that reverses across the cation planes, in μC/cm²", "methods_and_checks": ["DFT, from structures that the learned potential PET-MAD proposed. Each semilocal functional has its own relaxations, and any other method is a single point on those of r²SCAN+rVV10. A film is a bulk cell, strained from its own composition's stress-free polar phase. The nearest checks against measurements follow, for r²SCAN+rVV10. The polarisation by the tetragonal route, against spontaneous ones inferred from Y-doped HfO2 films: 12% off on 3 values (mark 20%). This met our marks. That polarisation, against √3 times the remanent one of (111) HfO2 films with Ce, Y or Zr: 2.1 times as large on 5 values (mark 20%); the changes are 46% off; 2 of 2 go the right way. This missed our marks. A remanent value counts only the part of a film that is polar and switches."]}]}